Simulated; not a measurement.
{"formula": "TiNiAu", "space_group": "I4mm", "property": "Mössbauer parameters", "of": {"nucleus": "197Au"}, "method": {"name": "r²SCAN", "program": "dft", "known_error": "Those of linear gold(I) were 11 to 38% too small, and those of square-planar gold(III) up to 1.9 mm/s off, most of all where the measured one is near zero."}, "notes": ["Spin–orbit coupling is left out, which can move the gradients at and beside Au. In our tests it moved some heavy elements' by next to nothing, and Bi's in Bi₂Se₃ by over half.", "The line was fitted to shifts from −1.47 to +2.45 mm/s, so one outside that range may be further off."], "values": {"sites": {"Au": {"isomer_shift_mm_per_s": null, "quadrupole_splitting_mm_per_s": -2.0, "Vzz_1e21_V_per_m2": -18.9, "asymmetry": 0, "Vzz_axis": "along c (along its bonds to Ni and Ti)"}}}, "structure": {"cell": {"a": 3.214, "c": 8.396}, "sites": [["Ti", "2a", 0, 0, 0], ["Ni", "2a", 0, 0, 0.3594], ["Au", "2a", 0, 0, 0.6807]], "relaxed_in": "r²SCAN", "starting_structure": "a calculated one, made by putting other elements into a structure from the Materials Project or the Crystallography Open Database and relaxing it with the learned potential PET-OMat"}, "ground_state": {"method": "r²SCAN", "program": "dft", "energy_above_hull_meV_per_atom": 10, "magnetic_order": "none"}, "notes_on_the_results": {"notes": ["The parameters are for atoms at rest. Velocities are for the γ ray of 77.3 keV. The splitting has the sign of eQVzz, for the ground level's tabulated quadrupole moment Q of +547 mb (Stone, IAEA, INDC(NDS)-0833, 2021).", "At Au the isomer shift comes out as +4.72 mm/s.", "By Löwdin's projections in the DFT code, Au's d orbitals hold 9.56 electrons, and dxy + dx²−y² − (dxz + dyz)/2 − dz² is +0.06, with z along the axis of Vzz. These counts move charge from anions to cations, so they compare only between sites with like neighbours, and to about 0.03 electron. A positive imbalance makes Vzz more positive, but uneven p orbitals, which aren't counted, often outweigh it.", "The isomer shift is against a source in Pt, from the density at the nucleus by a straight line that is fitted to the measured shifts of 12 sites. It misses those by nearly a fifth of their range, so the shift isn't given as a value."]}, "run_times": {"this_property": ["r²SCAN single point with electric field gradients (3 atoms, 23,328 k-points): 2.8 min on 4 vCPUs (Intel Xeon).", "r²SCAN single point with electric field gradients on a coarser k-mesh as a check (3 atoms, 9,000 k-points): 35 s on 4 vCPUs (Intel Xeon).", "r²SCAN single point (3 atoms, 5,400 k-points): 32 s on 4 vCPUs (AMD EPYC).", "Together these used 16 vCPU-minutes."]}}